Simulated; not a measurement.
{"series": "Capture at the levels of Sn_Si–O_i in α-quartz SiO₂", "what_changes": "the charge", "about": "These values are gathered from the members' own records, and the series may have further members that aren't given here. A pair of members is compared in the methods that have both. The methods disagree on it if two put it in opposite orders, each by more than any stated margin, and it's otherwise too close to tell if one is within that margin. Signs are counted likewise. A percentage is null where the mean size is within the margin. Agreement between methods doesn't show that they're right.", "quantities": [{"quantity": "the level above the valence band, in eV", "methods_and_checks": ["DFT, in supercells of 120 to 224 sites, with the screened hybrid HSE06, r²SCAN with 1/ε∞ of exact exchange (DD-r²SCAN), the middle-range hybrid HISS and plain r²SCAN. Each has its own band edges and its own curves, along the line between the two charges' minima. A small v is a vacancy. HSE06's levels passed their lab check, missing 55 measured ones, mostly in Si, Ge and GaN, by 0.13 eV on average (10% of the gap), while HISS's and r²SCAN's failed it. HSE06's differences within a host missed by 0.14 eV, nearly their own mean size, its only three in oxides were about 0.4 eV too shallow, and no gate oxide or silicon nitride was checked."], "members": [{"member": "(+2/+1)", "note": "Its own record has further notes. In Sn_Si–O_i(+2), Sn has left its site. In Sn_Si–O_i(+1), Sn has left its site. It's outside the gap in r²SCAN.", "HSE06": 0.65, "DD-r²SCAN": 2.31, "HISS": 1.22, "r²SCAN": -0.16}, {"member": "(0/-1)", "note": "Its own record has further notes.", "HSE06": 3.34, "DD-r²SCAN": 4.92, "HISS": 4.08, "r²SCAN": 2.27}, {"member": "(-1/-2)", "note": "Its own record has further notes.", "HSE06": 4.27, "DD-r²SCAN": 5.99, "HISS": 4.88, "r²SCAN": 3.54}], "agreement": {"margin": 0.03, "all methods": {"on_each_pair's_order": {"agree": 3, "disagree": 0}}, "DD-r²SCAN against HSE06": {"on_each_member's_sign": {"agree": 3, "disagree": 0}, "on_each_pair's_order": {"agree": 3, "disagree": 0}, "mean_difference": 1.65, "mean_absolute_difference_as_percent_of_the_mean_size": 60.0, "mean_absolute_difference_in_changes_between_members_as_percent_of_their_mean_size": 3.9}, "HISS against HSE06": {"on_each_member's_sign": {"agree": 3, "disagree": 0}, "on_each_pair's_order": {"agree": 3, "disagree": 0}, "mean_difference": 0.64, "mean_absolute_difference_as_percent_of_the_mean_size": 23.2, "mean_absolute_difference_in_changes_between_members_as_percent_of_their_mean_size": 4.7}, "r²SCAN against HSE06": {"on_each_pair's_order": {"agree": 3, "disagree": 0}, "mean_difference": -0.87, "mean_absolute_difference_as_percent_of_the_mean_size": 31.6, "mean_absolute_difference_in_changes_between_members_as_percent_of_their_mean_size": 9.4}}}, {"quantity": "the mean of the two charges' relaxation energies, in eV", "methods_and_checks": ["DFT, in supercells of 120 to 224 sites, with the screened hybrid HSE06, r²SCAN with 1/ε∞ of exact exchange (DD-r²SCAN), the middle-range hybrid HISS and plain r²SCAN. Each has its own band edges and its own curves, along the line between the two charges' minima. A small v is a vacancy. These missed their lab check: 20 in HSE06, mostly in GaN, were too large by 0.17 eV on average (53% of their mean), as an offset and not a factor, though changes within a host were good to 28%."], "members": [{"member": "(+2/+1)", "note": "Its own record has further notes. In Sn_Si–O_i(+2), Sn has left its site. In Sn_Si–O_i(+1), Sn has left its site.", "DD-r²SCAN": 2.67}, {"member": "(0/-1)", "note": "Its own record has further notes.", "HSE06": 3.56, "DD-r²SCAN": 4.14, "HISS": 4.01, "r²SCAN": 3.18}, {"member": "(-1/-2)", "note": "Its own record has further notes.", "HSE06": 2.19, "DD-r²SCAN": 2.45, "HISS": 2.38, "r²SCAN": 1.97}], "agreement": {"margin": 0.03, "all methods": {"on_each_member's_sign": {"disagree": 0}, "on_each_pair's_order": {"disagree": 0}}, "HSE06 against DD-r²SCAN": {"on_each_member's_sign": {"disagree": 0}, "on_each_pair's_order": {"disagree": 0}, "mean_difference": -0.42, "mean_absolute_difference_as_percent_of_the_mean_size": 12.7, "mean_absolute_difference_in_changes_between_members_as_percent_of_their_mean_size": 18.9}, "HISS against DD-r²SCAN": {"on_each_member's_sign": {"disagree": 0}, "on_each_pair's_order": {"disagree": 0}, "mean_difference": -0.1, "mean_absolute_difference_as_percent_of_the_mean_size": 3.0, "mean_absolute_difference_in_changes_between_members_as_percent_of_their_mean_size": 3.6}, "r²SCAN against DD-r²SCAN": {"on_each_member's_sign": {"disagree": 0}, "on_each_pair's_order": {"disagree": 0}, "mean_difference": -0.72, "mean_absolute_difference_as_percent_of_the_mean_size": 21.9, "mean_absolute_difference_in_changes_between_members_as_percent_of_their_mean_size": 28.4}}}, {"quantity": "the classical barrier to capturing an electron, in eV, where the level is in the gap and the curves give one under 2.5", "methods_and_checks": ["DFT, in supercells of 120 to 224 sites, with the screened hybrid HSE06, r²SCAN with 1/ε∞ of exact exchange (DD-r²SCAN), the middle-range hybrid HISS and plain r²SCAN. Each has its own band edges and its own curves, along the line between the two charges' minima. A small v is a vacancy. These missed their lab check: half of 16 in HSE06 were 0.12 to 2.3 eV where the measured activation energy is under 0.09, so a high one doesn't show that the real capture is slow."], "members": [{"member": "(+2/+1)", "note": "Its own record has further notes. In Sn_Si–O_i(+2), Sn has left its site. In Sn_Si–O_i(+1), Sn has left its site."}, {"member": "(0/-1)", "note": "Its own record has further notes. HSE06's, DD-r²SCAN's, HISS's and r²SCAN's rest on an extended curve.", "HSE06": 0.07, "DD-r²SCAN": 0.01, "HISS": 0.08, "r²SCAN": 0.03}, {"member": "(-1/-2)", "note": "Its own record has further notes. HSE06's is not found, as the level stops moving."}]}, {"quantity": "the classical barrier to capturing a hole, in eV, where the level is in the gap and the curves give one under 2.5", "methods_and_checks": ["DFT, in supercells of 120 to 224 sites, with the screened hybrid HSE06, r²SCAN with 1/ε∞ of exact exchange (DD-r²SCAN), the middle-range hybrid HISS and plain r²SCAN. Each has its own band edges and its own curves, along the line between the two charges' minima. A small v is a vacancy. These missed their lab check: half of 16 in HSE06 were 0.12 to 2.3 eV where the measured activation energy is under 0.09, so a high one doesn't show that the real capture is slow."], "members": [{"member": "(+2/+1)", "note": "Its own record has further notes. In Sn_Si–O_i(+2), Sn has left its site. In Sn_Si–O_i(+1), Sn has left its site."}, {"member": "(0/-1)", "note": "Its own record has further notes.", "HSE06": 0.09, "r²SCAN": 0.02}, {"member": "(-1/-2)", "note": "Its own record has further notes. HSE06's is 0.7 to 1.1, by where the extension begins. HISS's rests on an extended curve."}]}]}